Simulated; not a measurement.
{"formula": "Y2CuAuSi2", "space_group": "P-6m2", "property": "relaxed structure and formation energy", "method": {"name": "r²SCAN", "program": "our DFT code", "known_error": "On alloys and other crystals with few anions or none in our tests, it missed measured formation enthalpies by 0.05 eV per atom and volumes by 1.5% on average. Its competing phases and elements may have used any of our builds. Put on one zero, their energies agreed within 0.13 meV per atom in nine of ten, but about one magnetic run in fifty ended in another state."}, "notes": ["A learned potential took the relaxation's first steps, and DFT finished it. No distortion of lower symmetry was looked for, except any that an order of spins or orbitals brings, so the crystal may be unstable against one.", "The values with spin–orbit coupling rest on a further run, with no atom moved. All the others leave it out. In our tests on six compounds, our DFT code and VASP differed by 0.01 eV per atom on average in the coupling's effect on the formation energy.", "The hull is built from a list of measured and predicted phases of these elements, in the same method. Most of those were relaxed by a learned potential and then loosely by DFT, which in a few left the potential's cell as it was.", "In our tests the cohesive energies of 22 transition metals missed by 0.4 eV per atom on average, and a compound carries its elements' errors in proportion.", "The states at the Fermi level are averaged over about 0.1 eV.", "A label such as Si1 counts that element's sites, in the structure's order.", "The formation energy is relative to hcp Y (ferromagnetic in r²SCAN, unlike the real metal; the moments lower that metal by about 40 meV per Y atom), fcc Cu, fcc Au and diamond Si.", "Our list of phases has no other structure of this formula, so none was compared."], "values": {"formation_energy_eV_per_atom": -0.811, "energy_above_hull_meV_per_atom": 16, "cohesive_energy_eV_per_atom": 4.96, "band_gap_eV": 0.0, "states_at_fermi_level_per_eV_per_atom": 0.44, "unenhanced_sommerfeld_coefficient_mJ_per_K2_per_mol_of_atoms": 1.05, "density_g_per_cm3": 6.93, "volume_Å3_per_atom": 19.76, "magnetic_order": "none", "formation_energy_with_spin_orbit_eV_per_atom": -0.829, "band_gap_with_spin_orbit_eV": 0.0, "states_at_fermi_level_with_spin_orbit_per_eV_per_atom": 0.44, "dimensions_of_bonding": 3, "is_polar": false, "nearest_neighbours_Å": {"Au–Si": 2.41, "Cu–Si": 2.41, "Y–Si": 3.07}, "neighbours": {"Y": "6 Si (3 at 3.07 and 3 at 3.14 Å), 3 Cu at 3.07 Å and 3 Au at 3.14 Å", "Cu": "3 Si at 2.41 Å and 6 Y at 3.07 Å", "Au": "3 Si at 2.41 Å and 6 Y at 3.14 Å", "Si1": "3 Au at 2.41 Å and 6 Y at 3.14 Å", "Si2": "3 Cu at 2.41 Å and 6 Y at 3.07 Å"}, "shortest_distances_of_other_pairs_Å": {"Y–Y": 3.81}, "lowest_mixture_of_other_formulas": [{"formula": "YAuSi", "space_group": "P6_3mc", "share_of_atoms": 0.5, "formation_energy_eV_per_atom": -0.918, "structure_is_from": "the Materials Project"}, {"formula": "YCuSi", "space_group": "P6_3/mmc", "share_of_atoms": 0.5, "formation_energy_eV_per_atom": -0.736, "structure_is_from": "the Materials Project"}], "energy_above_that_mixture_meV_per_atom": 16}, "structure": {"cell": {"a": 4.177, "c": 7.847}, "sites": [["Y", "2g", 0, 0, 0.2428], ["Cu", "1c", "1/3", "2/3", 0], ["Au", "1f", "2/3", "1/3", 0.5], ["Si", "1d", "1/3", "2/3", 0.5], ["Si", "1e", "2/3", "1/3", 0]], "relaxed_in": "r²SCAN", "before_relaxation": {"source": "a calculated one from the Open Quantum Materials Database", "space_group": "P-6m2", "cell": {"a": 4.226, "c": 7.709}, "sites": [["Y", "2g", 0, 0, 0.2428], ["Cu", "1c", "1/3", "2/3", 0], ["Au", "1f", "2/3", "1/3", 0.5], ["Si", "1d", "1/3", "2/3", 0.5], ["Si", "1e", "2/3", "1/3", 0]]}}, "notes_on_the_results": {"notes": ["No lower state came from starting with parallel spins."]}, "run_times": {"relaxation_and_ground_state": ["The learned potential PET-MAD, first guess at the structure, which DFT may not use (6 atoms): 10 s on 4 vCPUs (AMD EPYC).", "Our DFT code, r²SCAN single point, 5 runs (6 atoms): from 7 s (108 k-points, spin-polarised) to 12 s (405 k-points, spin-polarised, light settings) on 4 vCPUs (AMD EPYC), summing to 50 s.", "Our DFT code, r²SCAN relaxation (6 atoms, 405 k-points, 5 steps): 11 s on 4 vCPUs (AMD EPYC).", "Our DFT code, r²SCAN relaxation (6 atoms, 1,008 k-points, 4 steps): 9 s on 16 vCPUs (AMD EPYC).", "Our DFT code, r²SCAN single point with band energies (6 atoms, 500 k-points, bands at 168 k-points): 15 s on 4 vCPUs (AMD EPYC).", "Our DFT code, r²SCAN single point with density of states (6 atoms, 196 k-points, 1,568-point k-mesh for the density of states): 10 s on 4 vCPUs (AMD EPYC).", "Our DFT code, r²SCAN+SOC single point with density of states (6 atoms, 196 k-points, 1,568-point k-mesh for the density of states): 14 s on 16 vCPUs (AMD EPYC).", "Together these used 13 vCPU-minutes."]}}